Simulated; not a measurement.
{"formula": "FePd12Ga3", "space_group": "P4/mmm", "property": "electric field gradients and quadrupole couplings", "method": {"name": "r²SCAN", "program": "our DFT code", "known_error": "In our tests on 74 crystals, none a known magnet or with a U, 83 quadrupole couplings lay typically 10% from the measured ones, but small ones can be far off, and in four salts with nearly degenerate d orbitals Fe's Mössbauer splittings were mostly 1.6 to 3 times too large."}, "notes": ["The gradients are for atoms at rest. Vzz is the tensor's principal value of largest size. A coupling is the size of eQVzz/h, for the isotope's tabulated quadrupole moment Q (Stone, IAEA, INDC(NDS)-0833, 2021). A site's number counts its element's sites in the structure's order.", "The gradients are those of the magnetic state, whose order, uneven filling of the orbitals or slight distortion can give a site a gradient or an asymmetry that the structure's symmetry forbids. Where it makes a site's atoms differ, the largest is given. An NQR line leaves out the hyperfine field of that order, which would split it.", "The remaining notes are on the crystal's structure and ground state.", "r²SCAN puts the magnetic metals Cr, Fe and Co too low in energy beside many of their compounds, so one that has been made can seem unstable, most of all where that element is among its competing phases.", "r²SCAN can give a metal moments that are too large, or that the real one lacks, and can choose the wrong order."], "caution": "Some of these results are doubtful; see the notes after them.", "values": {"sites": {"Fe": {"Vzz_1e21_V_per_m2": -0.13, "asymmetry": 0.0}, "Pd1": {"Vzz_1e21_V_per_m2": -2.36, "asymmetry": 0.0, "isotope": "105Pd", "quadrupole_coupling_size_MHz": 37.7, "highest_NQR_line_MHz": 11.3}, "Pd2": {"Vzz_1e21_V_per_m2": -4.87, "asymmetry": 0.0, "isotope": "105Pd", "quadrupole_coupling_size_MHz": 77.7, "highest_NQR_line_MHz": 23.3}, "Pd3": {"Vzz_1e21_V_per_m2": -4.23, "asymmetry": 0.0, "isotope": "105Pd", "quadrupole_coupling_size_MHz": 67.6, "highest_NQR_line_MHz": 20.3}, "Pd4": {"Vzz_1e21_V_per_m2": -3.85, "asymmetry": 0.27, "isotope": "105Pd", "quadrupole_coupling_size_MHz": 61.5, "highest_NQR_line_MHz": 18.2}, "Pd5": {"Vzz_1e21_V_per_m2": -5.13, "asymmetry": 0.02, "isotope": "105Pd", "quadrupole_coupling_size_MHz": 81.8, "highest_NQR_line_MHz": 24.5}, "Ga1": {"Vzz_1e21_V_per_m2": 0.02}, "Ga2": {"Vzz_1e21_V_per_m2": -0.08, "asymmetry": 0.0, "Vzz_axis": "along c", "isotope": "69Ga", "quadrupole_coupling_size_MHz": 0.311, "highest_NQR_line_MHz": 0.155}}}, "structure": {"cell": {"a": 3.896, "c": 15.38}, "sites": [["Fe", "1a", 0, 0, 0], ["Pd", "1c", 0.5, 0.5, 0], ["Pd", "1d", 0.5, 0.5, 0.5], ["Pd", "2h", 0.5, 0.5, 0.2481], ["Pd", "4i", 0, 0.5, 0.1226], ["Pd", "4i", 0, 0.5, 0.374], ["Ga", "1b", 0, 0, 0.5], ["Ga", "2g", 0, 0, 0.2513]], "relaxed_in": "r²SCAN", "starting_structure": "a calculated one from the Alexandria database"}, "ground_state": {"method": "r²SCAN", "program": "our DFT code", "energy_above_hull_meV_per_atom": 49, "magnetic_order": "antiferromagnetic"}, "notes_on_the_results": {"notes": ["At Ga1, a coarser mesh of k-points changes the gradient by 70%.", "At Ga2, a coarser mesh of k-points changes the gradient by 31%.", "By Löwdin's projections, Ga1's p orbital along the axis of Vzz holds 0.69 electrons, and the two across it 0.69 each on average; Ga2's p orbital along the axis of Vzz holds 0.72 electrons, and the two across it 0.69 each on average. These counts move charge from anions to cations, so they compare only between sites with like neighbours, and to about 0.03 electron. In our tests an imbalance of under 0.2 electron followed the gradient poorly.", "The gradient at Pd1, Pd2, Pd3, Pd4 and Pd5 is what is left of large parts that cancel. In our repeats of gradients over 0.3 × 10²¹ V/m² that passed our other checks, our DFT code's and VASP's sizes differed by over a quarter at 3 of 36 sites of Pd and 12 of 55 of Pt.", "At Fe, Pd1, Pd2, Pd3, Pd4 and Pd5, a coarser mesh of k-points may change the gradient by up to a quarter, or by 0.04 × 10²¹ V/m² where it is small.", "At Ga1 the asymmetry comes out as 0.00, with Vzz along c, and 69Ga's coupling and highest NQR line as 0.093 and 0.046 MHz. Only Vzz is given as a value, and it shows only that the gradient is near zero, since in a metal so small a one may be mostly the k-mesh's noise."]}, "run_times": {"this_property": ["Our DFT code, r²SCAN single point with electric field gradients, 2 runs (32 atoms, spin-polarised): 96 s (128 k-points) and 4.4 min (242 k-points) on 16 vCPUs (Intel Xeon).", "Our DFT code, r²SCAN single point (32 atoms, 576 k-points, spin-polarised): 8.5 min on 16 vCPUs (Intel Xeon).", "Together these used 3.9 vCPU-hours."]}}